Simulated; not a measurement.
{"formula": "BaAg2SeS", "space_group": "I4cm", "property": "relaxed structure and formation energy", "method": {"name": "r²SCAN+rVV10", "program": "dft", "known_error": "On compounds with a large volume per atom in our tests, it missed measured formation enthalpies by 0.06 eV per atom and volumes by 1.7% on average. Its competing phases and elements may have used one too. Put on one zero, their energies agreed within 0.13 meV per atom in nine of ten, but about one magnetic run in fifty ended in another state."}, "notes": ["A learned potential took the relaxation's first steps, and DFT finished it. No distortion of lower symmetry was looked for, except any that an order of spins or orbitals brings, so the crystal may be unstable against one.", "The hull is built from a list of measured and predicted phases of these elements, in the same method. Most of those were relaxed by a learned potential and then loosely by DFT, which in a few left the potential's cell as it was.", "In our tests the cohesive energies of 22 transition metals missed by 0.4 eV per atom on average, and a compound carries its elements' errors in proportion.", "The formation energy is relative to fcc Ag, bcc Ba, trigonal Se and orthorhombic S₈.", "Our list of phases has no other structure of this formula, so none was compared.", "r²SCAN+rVV10 puts Cu's and Ag's filled d levels too high, so such a compound's gap is typically 0.6 to 1.1 eV too narrow, and can close."], "values": {"formation_energy_eV_per_atom": -0.978, "energy_above_hull_meV_per_atom": 79, "cohesive_energy_eV_per_atom": 3.85, "band_gap_eV": 1.04, "gap_is_direct": false, "least_direct_gap_eV": 1.07, "density_g_per_cm3": 5.73, "volume_Å3_per_atom": 26.88, "magnetic_order": "none", "dimensions_of_bonding": 3, "is_polar": true, "nearest_neighbours_Å": {"Ag–S": 2.52, "Ag–Se": 2.72, "Ba–S": 3.04}, "neighbours": {"Ag": "2 S at 2.52 Å, 1 Se at 2.72 Å and 1 Ag at 2.95 Å [AgS₂Se, with angles of 113 and 131°]", "Ba": "2 S at 3.04 and 3.37 Å and 4 Se at 3.27 Å [BaS₂Se₄ octahedron, uneven bonds, angles 83 to 97°]", "Se": "2 Ag at 2.72 Å (66° apart) and 4 Ba at 3.27 Å", "S": "4 Ag at 2.52 Å and 2 Ba at 3.04 and 3.37 Å"}, "shortest_distances_of_other_pairs_Å": {"Ag–Ba": 3.64}, "lowest_mixture_of_other_formulas": [{"formula": "BaAg2S2", "space_group": "R-3", "share_of_atoms": 0.5, "formation_energy_eV_per_atom": -1.068, "structure_is_from": "our own calculations"}, {"formula": "BaAg2Se2", "space_group": "Pnma", "share_of_atoms": 0.5, "formation_energy_eV_per_atom": -1.047, "structure_is_by_analogy": true}], "energy_above_that_mixture_meV_per_atom": 79}, "structure": {"cell": {"a": 6.479, "c": 12.807}, "sites": [["Ag", "8c", 0.1612, 0.6612, 0], ["Ba", "4a", 0, 0, 0.2119], ["Se", "4b", 0.5, 0, 0.1787], ["S", "4a", 0, 0, 0.449]], "relaxed_in": "r²SCAN+rVV10", "before_relaxation": {"source": "a calculated one from the Alexandria database", "space_group": "I4cm", "cell": {"a": 6.514, "c": 13.311}, "sites": [["Ag", "8c", 0.1674, 0.6674, 0], ["Ba", "4a", 0, 0, 0.2096], ["Se", "4b", 0.5, 0, 0.1703], ["S", "4a", 0, 0, 0.4411]]}}, "notes_on_the_results": {"notes": ["Through its 1 Se and 2 S, Ag shares edges with 2 Ba, and corners with 7 Ag (Ag–Se/S–Ag 66 to 150°) and 4 Ba. Through its 4 Se and 2 S, Ba shares edges with 4 Ag and 4 Ba, and corners with 8 Ag and 6 Ba (Ba–S/Se–Ba 165 to 180°).", "The BaAg₂S₂ in the mixture lies 15 meV per atom below a measured form, which is in space group P-3m1 (COD 1509711).", "No moments survive from a start with parallel spins.", "The band gap is indirect, from a point near k = (0.36, 0, 1) to Γ. The least direct gap lies at Γ. Here k is in the reciprocal axes of the conventional cell."]}, "run_times": {"relaxation_and_ground_state": ["The learned potential PET-MAD, first guess at the structure, which DFT may not use (10 atoms): 9 s on 4 vCPUs (AMD EPYC).", "r²SCAN+rVV10 single point, 2 runs (10 atoms): 15 s (32 k-points, spin-polarised) and 21 s (147 k-points) on 4 vCPUs (AMD EPYC).", "r²SCAN+rVV10 relaxation (10 atoms, 32 k-points, 5 steps): 17 s on 4 vCPUs (AMD EPYC).", "r²SCAN+rVV10 single point with band energies, 2 runs (10 atoms, 32 k-points): 15 s (bands at 10 k-points) and 28 s (bands at 39 k-points) on 4 vCPUs (AMD EPYC).", "Together these used 7.0 vCPU-minutes."]}}